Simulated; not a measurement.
{"formula": "Ca2HgAsP", "space_group": "Cmc2_1", "property": "relaxed structure and formation energy", "method": {"name": "r²SCAN", "program": "our DFT code", "known_error": "On compounds other than oxides and halides in our tests, it missed measured formation enthalpies by 0.06 eV per atom and volumes by 1.6% on average. Its competing phases and elements may have used any of our builds. Put on one zero, their energies agreed within 0.13 meV per atom in nine of ten, but about one magnetic run in fifty ended in another state."}, "notes": ["A learned potential took the relaxation's first steps, and DFT finished it. No distortion of lower symmetry was looked for, except any that an order of spins or orbitals brings, so the crystal may be unstable against one.", "The values with spin–orbit coupling rest on a further run, with no atom moved. All the others leave it out. In our tests on six compounds, our DFT code and VASP differed by 0.01 eV per atom on average in the coupling's effect on the formation energy.", "The hull is built from a list of measured and predicted phases of these elements, in the same method. Most of those were relaxed by a learned potential and then loosely by DFT, which in a few left the potential's cell as it was.", "A label such as Ca1 counts that element's sites, in the structure's order.", "Our list of phases has no other structure of this formula, so none was compared."], "caution": "Some of these results are doubtful; see the notes after them.", "structure": {"cell": {"a": 4.241, "b": 16.06, "c": 7.214}, "sites": [["Ca", "4a", 0, 0.0352, 0], ["Ca", "4a", 0, 0.2049, 0.3642], ["Hg", "4a", 0, 0.4009, 0.1682], ["As", "4a", 0, 0.4317, 0.7887], ["P", "4a", 0, 0.1799, 0.7683]], "relaxed_in": "r²SCAN", "before_relaxation": {"source": "a calculated one from the Open Quantum Materials Database", "space_group": "Cmc2_1", "cell": {"a": 4.268, "b": 16.107, "c": 7.255}, "sites": [["Ca", "4a", 0, 0.0362, 0], ["Ca", "4a", 0, 0.2045, 0.3683], ["Hg", "4a", 0, 0.4001, 0.1697], ["As", "4a", 0, 0.431, 0.7885], ["P", "4a", 0, 0.1819, 0.7712]]}}, "values": {"formation_energy_eV_per_atom": -1.011, "energy_above_hull_meV_per_atom": 17, "cohesive_energy_eV_per_atom": 3.19, "band_gap_eV": 0.83, "gap_is_direct": true, "least_direct_gap_eV": 0.83, "density_g_per_cm3": 5.23, "volume_Å3_per_atom": 24.57, "magnetic_order": "none", "formation_energy_with_spin_orbit_eV_per_atom": -1.03, "band_gap_with_spin_orbit_eV": 0.83, "least_direct_gap_with_spin_orbit_eV": 0.83, "dimensions_of_bonding": 3, "is_polar": true, "nearest_neighbours_Å": {"Hg–P": 2.59, "Hg–As": 2.78, "Ca–P": 2.86}, "neighbours": {"Ca1": "1 P at 2.86 Å, 4 As (2 at 3.02 and 2 at 3.09 Å) and 4 Hg (2 at 3.26 and 2 at 3.36 Å)", "Ca2": "3 P (2 at 2.90 and 1 at 2.94 Å) and 2 As at 3.10 Å [CaP₃As₂ square pyramid]", "Hg": "2 P at 2.59 Å, 2 As at 2.78 and 2.82 Å and 7 Ca at 3.26 to 3.49 Å [HgP₂As₂ tetrahedron, angles 98 to 113°]", "As": "2 Hg at 2.78 and 2.82 Å and 6 Ca (2 at 3.02, 2 at 3.09 and 2 at 3.10 Å)", "P": "2 Hg at 2.59 Å (110° apart) and 4 Ca (1 at 2.86, 2 at 2.90 and 1 at 2.94 Å)"}, "shortest_distances_of_other_pairs_Å": {"Ca–Ca": 3.78}, "lowest_mixture_of_other_formulas": [{"formula": "CaAs", "space_group": "P-62m", "share_of_atoms": 0.4, "formation_energy_eV_per_atom": -1.288, "structure_is_from": "the Materials Project"}, {"formula": "CaP", "space_group": "P-62m", "share_of_atoms": 0.4, "formation_energy_eV_per_atom": -1.283, "structure_is_from": "the Materials Project"}, {"formula": "Hg", "share_of_atoms": 0.2}], "energy_above_that_mixture_meV_per_atom": 17}, "notes_on_the_results": {"notes": ["Through its 4 As and 1 P, Ca1 shares edges with 6 Ca and 4 Hg, and corners with 11 Ca (Ca–P/As–Ca 112 to 140°) and 2 Hg. Through its 2 As and 3 P, Ca2 shares edges with 4 Ca and 3 Hg, and corners with 11 Ca (Ca–P/As–Ca 99 to 140°) and 4 Hg. Through its 2 As and 2 P, Hg shares edges with 7 Ca, and corners with 6 Ca and 4 Hg (Hg–P/As–Hg 110 to 118°).", "The formation energy is relative to fcc Ca, solid Hg, black As (not its usual form) and black P (measured enthalpies usually start from red P or else from white P, which lies higher).", "No moments survive from a start with parallel spins.", "The band gap is direct, at Γ.", "Without spin–orbit coupling, a narrow gap in r²SCAN of a compound of Sb, Te, Hg or Tl can be too wide as well as too narrow."]}, "run_times": {"relaxation_and_ground_state": ["The learned potential PET-MAD, first guess at the structure, which DFT may not use (10 atoms): 12 s on 4 vCPUs (AMD EPYC).", "Our DFT code, r²SCAN single point, 4 runs (10 atoms): from 20 s (48 k-points) to 44 s (192 k-points) on 4 vCPUs (Intel Xeon), summing to 2.4 min.", "Our DFT code, r²SCAN relaxation (10 atoms, 80 k-points, 6 steps): 63 s on 4 vCPUs (Intel Xeon).", "Our DFT code, r²SCAN single point with band energies (10 atoms, 120 k-points, bands at 98 k-points): 6 s on 16 vCPUs (AMD EPYC).", "Our DFT code, r²SCAN single point with band energies (10 atoms, 120 k-points, bands at 4 k-points): 20 s on 4 vCPUs (Intel Xeon).", "Our DFT code, r²SCAN+SOC single point with band energies (10 atoms, 48 k-points, bands at 9 k-points): 19 s on 16 vCPUs (Intel Xeon).", "Together these used 23 vCPU-minutes."]}}